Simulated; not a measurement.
{"series": "XPS lines: one dangling bond's passivants (at H104, a dangling bond on Ge, backed by three Ge) in a stack of Al₂O₃ on Ge(001), by the passivant", "what_changes": "the passivant. The atom with the hole differs too, as each member says", "about": "These values are gathered from the members' own records, and the series may have further members that aren't given here. A pair of members is compared in the methods that have both. The methods disagree on it if two put it in opposite orders, each by more than any stated margin, and it's otherwise too close to tell if one is within that margin. Signs are counted likewise. A percentage is null where the mean size is within the margin. Agreement between methods doesn't show that they're right.", "quantities": [{"quantity": "the change that the defect makes in an atom's Ge 2p binding energy, in eV, with the defect in charge 0", "methods_and_checks": ["XPS binding energies by ΔSCF in VASP 6.6.1, with plane waves to 420 eV and PAW potentials, in the screened hybrid HSE06, the meta-GGA r²SCAN and the GGA PBEsol, each self-consistent. A binding energy is the total energy with one core electron taken from one atom, less the ground state's, with the atoms held. The valence electrons relax about the hole. The hole is spherical and has no spin, and the other core electrons are frozen, so there are no multiplets, spin–orbit splittings, satellites or widths. The structures were relaxed beforehand in our DFT code's HSE06. The runs have the one k-point (¼, ¼, ¼). The electron leaves the cell, and the hole's periodic images are removed by this study's own solution of Komsa and Pasquarello's model, with the layers' calculated optical permittivities. That leaves a lone hole at its nearest interface, with the thick layer on each side going on for ever, and with any layer of under 8.5 Å between them as it is. No layer has free carriers. The defect has the lowest form that a search found near its site, from starts that were built by rule or proposed by learned potentials. It's named as it was built, and its bonds show what it became. Only a few of the added and near atoms have a hole. Most near ones were picked for a bond to an added atom or for the largest change of their potential in our DFT code, so they aren't typical. Each charge has the spin that a search for lower electronic states found in our DFT code, and keeps it with the hole. Of the charges that stayed at the defect, those given are up to three that HSE06 has lowest as the Fermi level crosses the gap of Ge, with the one at its top, and the neutral one of a bare O vacancy. None under −4 was tried, and those over +4 only for some impurities and added protons. The defect's own images are removed by that model too, with static permittivities, and its cell is lined up with the clean stack at the far atoms. Each binding energy is calculated as a difference from the same line in a gas. A shift uses no measured value. The valence edge of Ge is its bulk's, at the layer's middle in the clean stack, in each functional's own bands, and a crystal's includes spin–orbit coupling. Its distance from this cell's last filled level is our DFT code's, with r²SCAN's for PBEsol. A measurement from the Fermi level is higher by that level's height over the edge. Against measurements, this study's HSE06 values (r²SCAN's at metals) were off on average by 0.32 eV (28.4%) in 55 shifts of atoms at interfaces or defects (with the right sign in 50 of the 51 of 0.3 eV or more), 0.33 eV (12.1%) in 16 shifts between layers (with the right sign in 16 of the 16 of 0.3 eV or more) and 0.42 eV (42% of a typical shift of 1 eV) in 38 lines counted from another element's or from a metal's Fermi level. Our marks are 25% with nine right signs in ten for each of the first two groups, and 0.5 eV for the third. By those, the first misses. Without GeO₂'s values, whose miss led us to change Ge's PAW file, the first group was 0.29 eV (26.6%) off, and the first misses. 49 more measured values have no calculated one. A measured peak's assignment to a bonding is itself often inferred, and some were measured on another shell, as Ga's and Ge's 3d. Of the shifts in the first two groups, Ge's 5 were 0.70 eV (39%) off, too small. As a test of the frozen core, HSE06's shifts between gas molecules were set against all-electron ΔSCF in PySCF: Ge 2p was, on average over 4 shifts, 0.04 eV (1%) too large. Each value is one atom's, in one small model, and atoms of one bonding differ by a few tenths of an eV in a glass. The core is frozen but for the hole."], "members": [{"member": "a dangling bond on Ge, backed by three Ge, with F (built at H104), 0.1 Å into the amorphous Al₂O₃ from interface 1: Ge93, bonded to the added F, with bonds to three Ge, one F and one O", "note": "With the defect in charge 0, 4 bonds beyond the defect's own atoms have formed or broken, so the changes include a rearrangement of the stack.", "PBEsol": 1.0}, {"member": "a dangling bond on Ge, backed by three Ge, with N in place of the Ge (built at H104 and Ge93), 1.1 Å into the Ge from interface 1: Ge87, bonded to the added N, with bonds to three Ge and one N", "HSE06": 0.55, "r²SCAN": 0.49, "PBEsol": 0.38}]}, {"quantity": "the change that the defect makes in an atom's O 1s binding energy, in eV, with the defect in charge 0", "methods_and_checks": ["XPS binding energies by ΔSCF in VASP 6.6.1, with plane waves to 420 eV and PAW potentials, in the screened hybrid HSE06, the meta-GGA r²SCAN and the GGA PBEsol, each self-consistent. A binding energy is the total energy with one core electron taken from one atom, less the ground state's, with the atoms held. The valence electrons relax about the hole. The hole is spherical and has no spin, and the other core electrons are frozen, so there are no multiplets, spin–orbit splittings, satellites or widths. The structures were relaxed beforehand in our DFT code's HSE06. The runs have the one k-point (¼, ¼, ¼). The electron leaves the cell, and the hole's periodic images are removed by this study's own solution of Komsa and Pasquarello's model, with the layers' calculated optical permittivities. That leaves a lone hole at its nearest interface, with the thick layer on each side going on for ever, and with any layer of under 8.5 Å between them as it is. No layer has free carriers. The defect has the lowest form that a search found near its site, from starts that were built by rule or proposed by learned potentials. It's named as it was built, and its bonds show what it became. Only a few of the added and near atoms have a hole. Most near ones were picked for a bond to an added atom or for the largest change of their potential in our DFT code, so they aren't typical. Each charge has the spin that a search for lower electronic states found in our DFT code, and keeps it with the hole. Of the charges that stayed at the defect, those given are up to three that HSE06 has lowest as the Fermi level crosses the gap of Ge, with the one at its top, and the neutral one of a bare O vacancy. None under −4 was tried, and those over +4 only for some impurities and added protons. The defect's own images are removed by that model too, with static permittivities, and its cell is lined up with the clean stack at the far atoms. Each binding energy is calculated as a difference from the same line in a gas, and put on an absolute scale by the measured O 1s at 539.9 eV in H₂O (as given in Huang, J. Chem. Theory Comput., 20, 7990, 2024). A shift uses no measured value. The valence edge of Ge is its bulk's, at the layer's middle in the clean stack, in each functional's own bands, and a crystal's includes spin–orbit coupling. Its distance from this cell's last filled level is our DFT code's, with r²SCAN's for PBEsol. A measurement from the Fermi level is higher by that level's height over the edge. Against measurements, this study's HSE06 values (r²SCAN's at metals) were off on average by 0.32 eV (28.4%) in 55 shifts of atoms at interfaces or defects (with the right sign in 50 of the 51 of 0.3 eV or more), 0.33 eV (12.1%) in 16 shifts between layers (with the right sign in 16 of the 16 of 0.3 eV or more) and 0.42 eV (42% of a typical shift of 1 eV) in 38 lines counted from another element's or from a metal's Fermi level. Our marks are 25% with nine right signs in ten for each of the first two groups, and 0.5 eV for the third. By those, the first misses. Without GeO₂'s values, whose miss led us to change Ge's PAW file, the first group was 0.29 eV (26.6%) off, and the first misses. 49 more measured values have no calculated one. A measured peak's assignment to a bonding is itself often inferred, and some were measured on another shell, as Ga's and Ge's 3d. Of the shifts in the first two groups, O's 12 were 0.50 eV (32.1%) off. As a test of the frozen core, HSE06's shifts between gas molecules were set against all-electron ΔSCF in PySCF: O 1s was, on average over 15 shifts, 0.02 eV (1%) off. Each value is one atom's, in one small model, and atoms of one bonding differ by a few tenths of an eV in a glass. The core is frozen but for the hole."], "members": [{"member": "a dangling bond on Ge, backed by three Ge, with F (built at H104), 0.1 Å into the amorphous Al₂O₃ from interface 1: O189, 2.0 Å from the defect's centre, with bonds to two Al and one Ge", "note": "With the defect in charge 0, 4 bonds beyond the defect's own atoms have formed or broken, so the changes include a rearrangement of the stack."}, {"member": "a dangling bond on Ge, backed by three Ge, with N in place of the Ge (built at H104 and Ge93), 1.1 Å into the Ge from interface 1: O105, 3.4 Å from the defect's centre, with bonds to two Al and one Ge", "HSE06": -0.15, "r²SCAN": -0.16, "PBEsol": -0.2}]}]}